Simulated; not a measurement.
{"formula": "Sr2Ga2Ge", "space_group": "C2/m", "property": "electric field gradients and quadrupole couplings", "method": {"name": "r²SCAN", "program": "dft", "known_error": "In our tests on 74 crystals, 83 quadrupole couplings of various elements lay typically 10% from the measured ones, and within 25% four times in five, though small ones can be far off."}, "notes": ["The gradients are for atoms at rest. Vzz is the tensor's principal value of largest size. A coupling is the size of eQVzz/h, for the isotope's tabulated quadrupole moment Q (Stone, IAEA, INDC(NDS)-0833, 2021). A site's number counts its element's sites in the structure's order."], "caution": "Some of these results are doubtful; see the notes after them.", "values": {"sites": {"Sr1": {"Vzz_1e21_V_per_m2": -3.15, "asymmetry": 0.47, "isotope": "87Sr", "quadrupole_coupling_size_MHz": 23.2, "highest_NQR_line_MHz": 3.8}, "Sr2": {"Vzz_1e21_V_per_m2": 2.06, "asymmetry": 0.8, "isotope": "87Sr", "quadrupole_coupling_size_MHz": 15.2, "highest_NQR_line_MHz": 2.4}, "Ga1": {"Vzz_1e21_V_per_m2": -3.32, "asymmetry": 0.14, "Vzz_axis": "towards a neighbouring Ga", "isotope": "69Ga", "quadrupole_coupling_size_MHz": 13.7, "highest_NQR_line_MHz": 6.89}, "Ga2": {"Vzz_1e21_V_per_m2": -3.29, "asymmetry": 0.18, "Vzz_axis": "along a", "isotope": "69Ga", "quadrupole_coupling_size_MHz": 13.6, "highest_NQR_line_MHz": 6.84}, "Ge": {"Vzz_1e21_V_per_m2": -6.42, "asymmetry": 0.01, "isotope": "73Ge", "quadrupole_coupling_size_MHz": 30.4, "highest_NQR_line_MHz": 5.07}}}, "structure": {"cell": {"a": 12.101, "b": 4.245, "c": 11.467, "beta": 113.13}, "sites": [["Sr", "4i", 0.1028, 0, 0.3972], ["Sr", "4i", 0.2879, 0, 0.8557], ["Ga", "4i", 0.0271, 0, 0.9099], ["Ga", "4i", 0.3825, 0, 0.384], ["Ge", "4i", 0.4317, 0, 0.1836]], "relaxed_in": "r²SCAN", "starting_structure": "a calculated one from the Alexandria database"}, "ground_state": {"method": "r²SCAN", "program": "dft", "energy_above_hull_meV_per_atom": 83, "magnetic_order": "none"}, "notes_on_the_results": {"notes": ["By Löwdin's projections, Ga1's p orbital along the axis of Vzz holds 0.75 electrons, and the two across it 0.76 each on average; Ga2's p orbital along the axis of Vzz holds 0.81 electrons, and the two across it 0.71 each on average. These counts move charge from anions to cations, so they compare only between sites with like neighbours, and to about 0.03 electron. In our tests an imbalance of under 0.2 electron followed the gradient poorly.", "At Sr1, Sr2 and Ge, a coarser mesh of k-points may change the gradient by up to a quarter, or by 0.04 × 10²¹ V/m² where it is small."]}, "run_times": {"this_property": ["r²SCAN single point with electric field gradients, 2 runs (10 atoms): 21 s (675 k-points) and 39 s (1,600 k-points) on 16 vCPUs (AMD EPYC).", "r²SCAN single point (10 atoms, 384 k-points): 23 s on 16 vCPUs (AMD EPYC).", "Together these used 22 vCPU-minutes."]}}